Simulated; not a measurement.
{"formula": "Mg2PdPt", "space_group": "Cmmm", "property": "orbital make-up of the electronic states", "method": {"name": "r²SCAN, with Löwdin's projections of the states", "program": "our DFT code", "known_error": "In our tests on 61 crystals, our DFT code and VASP agreed within 0.05 eV on a centre and 1 point on a share nine times in ten, but another choice of orbitals often changes a share by 10 to 60% of itself, and typically moves a centre by 0.1 eV, or by 0.3 for an early metal's d and 0.7 for a metal's p."}, "notes": ["Our DFT code projects the states on free atoms' orbitals, made orthogonal by Löwdin's method, and our own script averages over energy, so counts and shares are approximate.", "A shell's centre is the mean energy of the middle 80% of its filled states, over all its element's atoms, and its marks are the means around their 10% and 90% points. Its count includes its share of the bonds, so a formally empty shell has one too.", "Energies are from the Fermi level, and states are counted down to −12 eV. A shell may have gaps between its marks, so its centre is a mean and needn't be a level. Weight in a distant band can pull a mark far out, and the centre too.", "Densities of states are of both spins, and are converged to about 5%, except beside narrow peaks and in dips. Those at the Fermi level are averaged over about 0.1 eV, so beside a steep edge they take in its tail.", "These states are calculated without spin–orbit coupling, which would split Pt 5d."], "caution": "Some of these results are doubtful; see the notes after them.", "structure": {"cell": {"a": 6.054, "b": 6.821, "c": 3.008}, "sites": [["Mg", "4e", 0.25, 0.25, 0], ["Pd", "2c", 0.5, 0, 0.5], ["Pt", "2d", 0, 0, 0.5]], "relaxed_in": "r²SCAN", "starting_structure": "a calculated one from the Open Quantum Materials Database"}, "values": {"filled_shells": {"Pd 4d": {"electrons_per_atom": 9.6, "centre_eV": -3.23, "lower_mark_eV": -4.6, "upper_mark_eV": -2.1}, "Pt 5d": {"electrons_per_atom": 9.4, "centre_eV": -3.42, "lower_mark_eV": -4.9, "upper_mark_eV": -2.0}}, "states_at_the_fermi_level_per_eV_per_atom": 0.2, "mean_states_per_eV_per_atom_in_ranges_from_the_fermi_level": {"−1.5 to 0 eV": 0.27, "−0.3 to 0 eV": 0.2, "0 to 0.3 eV": 0.23, "0 to 1.5 eV": 0.3}, "shares_at_the_fermi_level_percent": {"Pt 5d": 12, "Pd 4d": 11, "the rest": 77}, "states_at_the_fermi_level_per_eV_per_atom_of_its_element": {"Pd 4d": 0.092, "Pt 5d": 0.095}}, "ground_state": {"method": "r²SCAN", "program": "our DFT code", "energy_above_hull_meV_per_atom": 0, "magnetic_order": "none"}, "notes_on_the_results": {"notes": ["Within 1.5 eV of the Fermi level the density of states, per eV and atom and averaged over about 0.1 eV, is highest (0.38) at the lower end of that range. Within 1.5 eV of the Fermi level it is lowest (0.20) at −0.15 eV.", "The rest of the states lies in shells that aren't named, such as most elements' outer s, or in no orbital, as between the atoms. At the Fermi level it is so large that the named shells are a poor description. Most metals' empty p shells aren't projected on, so their neighbours' counts and shares take in part of that weight."]}, "run_times": {"this_property": ["Our DFT code, r²SCAN single point with density of states (4 atoms, 768 k-points, 4,950-point k-mesh for the density of states): 32 s on 4 vCPUs (AMD EPYC)."]}}